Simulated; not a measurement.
{"formula": "La3RhPdPtSn3", "space_group": "P-6", "property": "band gap", "method": {"name": "HSE06, without phonons or spin–orbit coupling", "program": "dft", "known_error": "In our tests HSE06 closed several narrow gaps, of up to 0.3 eV, and an optical one of 0.75 eV. A zero can also be false where the real crystal has a lower symmetry."}, "structure": {"cell": {"a": 7.665, "c": 4.186}, "sites": [["La", "3j", 0.4159, 0.0034, 0], ["Rh", "1a", 0, 0, 0], ["Pd", "1d", "1/3", "2/3", 0.5], ["Pt", "1f", "2/3", "1/3", 0.5], ["Sn", "3k", 0.0029, 0.7586, 0.5]], "relaxed_in": "r²SCAN", "starting_structure": "a calculated one from the Open Quantum Materials Database"}, "values": {"band_gap_eV": 0.0, "band_gap_with_spin_orbit_eV": null}, "ground_state": {"method": "r²SCAN", "program": "dft", "energy_above_hull_meV_per_atom": 0, "band_gap_eV": 0.0, "band_gap_with_spin_orbit_eV": 0.0, "magnetic_order": "none"}, "notes_on_the_results": {"notes": ["HSE06 with spin–orbit coupling wasn't run, since so plain a metal would have no gap with it either."]}, "run_times": {"this_property": ["HSE06 single point with band energies (9 atoms, 112 k-points, bands at 7 k-points): 49 s on 16 vCPUs (AMD EPYC)."]}}